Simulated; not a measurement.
{"formula": "Ni2NbGa", "space_group": "Fm-3m", "property": "relaxed structure and ground state", "method": {"name": "PBE0", "program": "dft", "in_general": "The crystal is relaxed with density functional theory in a plane-wave PAW code, using PBE0, a hybrid functional with a quarter of exact exchange, with spin. DFT starts from a learned potential's guess (PET-MAD or PET-OMat) where that lies near the starting structure, and from the starting structure too where the guess goes far. A few collinear magnetic orders are tried wherever a moment survives, and the relaxation keeps the starting symmetry unless such an order lowers it. All this is at 0 K, for perfectly ordered crystals, without zero-point energy, spin–orbit coupling, a Hubbard U or long-range dispersion forces. Here r²SCAN relaxes each crystal first and searches its magnetic orders. PBE0 then relaxes it again on a coarser k-mesh, and its energy is corrected to the usual mesh by the change that r²SCAN shows between the two. In HSE06, where we tested it, that leaves an error of about 2 meV per atom in an insulator, and up to 20 in a metal. Where both functionals give a crystal no moments and a gap of over 0.15 eV, and r²SCAN shows that the coarser mesh displaces its structure, that is corrected in the same way.", "caveats": ["Elemental Ni's magnetic order and energy are in doubt, since its d orbitals have several states. In our tests in HSE06, a ferromagnet of lower symmetry lay 0.05 eV per atom below the cubic one that was compared."]}, "notes": ["PBE0 began from r²SCAN's result, and ran on a coarser k-mesh. Its energy is corrected to the usual mesh by the change that r²SCAN shows between the two, which in a metal leaves it uncertain by 5 to 20 meV per atom.", "Elemental Ni's magnetic order and energy are in doubt, since its d orbitals have several states. In our tests in HSE06, a ferromagnet of lower symmetry lay 0.05 eV per atom below the cubic one that was compared."], "values": {"volume_Å3_per_atom": 13.0, "density_g_per_cm3": 8.94, "formation_energy_eV_per_atom": -0.404, "band_gap_eV": 0.0, "magnetic_order": "none"}, "structure": {"cell": {"a": 5.926}, "sites": [["Ni", "8c", 0.25, 0.25, 0.25], ["Nb", "4a", 0, 0, 0], ["Ga", "4b", 0.5, 0.5, 0.5]], "relaxed_in": "PBE0", "starting_structure": "a calculated one from the Materials Project", "before_relaxation": {"space_group": "Fm-3m", "cell": {"a": 5.947}, "sites": [["Ni", "8c", 0.25, 0.25, 0.25], ["Nb", "4a", 0, 0, 0], ["Ga", "4b", 0.5, 0.5, 0.5]]}}, "notes_on_the_results": {"notes": ["Relaxed Ni₂NbGa: space group Fm-3m, 4 atoms in the primitive cell, 13.00 Å³ per atom, 8.94 g/cm³", "Neighbours: Ni has 4 Nb at 2.57 Å, 4 Ga at 2.57 Å and 6 Ni at 2.96 Å. Nb has 8 Ni at 2.57 Å and 6 Ga at 2.96 Å. Ga has 8 Ni at 2.57 Å and 6 Nb at 2.96 Å.", "Formation energy: −0.404 eV per atom, from fcc Ni (space group Fm-3m, antiferromagnetic in the lowest state that our search found in PBE0, unlike the real metal), bcc Nb (space group Im-3m) and α-Ga (space group Cmce).", "Magnetism: no moments. No lower state with moments came from a search in r²SCAN, or from a start with high spins in PBE0.", "r²SCAN had relaxed the crystal to 13.06 Å³ per atom.", "Band gap (PBE0): none, so it is a metal."]}, "run_times": {"this_calculation": ["r²SCAN single point, 13 runs: from 2 s (4 atoms, 864 k-points, light settings) to 15 s (8 atoms, 432 k-points, spin-polarised, light settings) on 4 vCPUs, summing to 99 s.", "r²SCAN relaxation, 2 runs (4 atoms): 9 s (9×9×9 k-mesh, 5 steps) and 27 s (16×16×16 k-mesh, 4 steps) on 4 vCPUs.", "PBE0 single point, 3 runs (4 atoms, 432 k-points): from 19 s to 1.8 min (spin-polarised) on 16 vCPUs, summing to 3.7 min.", "PBE0 relaxation (4 atoms, 432 k-points, 3 steps): 1.8 min on 16 vCPUs (Intel Xeon).", "Together these used 96 vCPU-minutes."]}}